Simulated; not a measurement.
{"material": "amorphous SiO₂/largely crystalline HfO₂ with an oxide layer of 50% Mo and 50% Pm", "family": "dipole layers between amorphous silica and largely crystalline hafnia", "design": {"dopant": "Mo", "codopant": "Pm", "share": 50}, "added_cations_1e14_per_cm2": {"Mo": 3.63, "Pm": 3.63}, "method": "Learned potentials made this structure. NEP89 quenched the two films, and PET-MAD relaxed them, and then, with every mass set to 25 u, melted the middle of the stack at 5000 K, held it at 3200 K for 4.5 ps, cooled it to 1400 K in 9 ps and then to 100 K, and relaxed it. r²SCAN in our DFT code at 500 eV (PAW, Γ point, dipole correction) then relaxed it for up to 12 steps, towards 0.12 eV/Å. Atoms tagged 0 stayed where the potentials put them, and those tagged 2 moved as one body. The undoped stacks' and crystalline oxides' values were calculated beforehand in our DFT code, with the same PAW files. A threshold shift is the vacuum step of a blank, which is the same stack with a layer of HfO₂, less this stack's. The learned potential is poor for open 4f shells, so it melted La in place of Pm, and only the DFT relaxation tells the two apart. There Pm is trivalent, with its 4f electrons held in the core, so their levels are left out of the gap.", "check_against_measurements": "This method missed its check: for six elements, differences between mean shifts were 0.32 V off, where 0.25 was allowed and predicting no change gives 0.44. That supports a large change's direction, and not its size. The other quantities are unchecked. No measured shift was compared for Mo. No measured shift was compared for Pm.", "limits": "There is no silicon channel, gate metal or fixed charge, and the layer was put at the interface by hand. The potentials have no explicit long-range electrostatics. PET-MAD's energies favour large dipoles more than r²SCAN's do, so it probably exaggerates differences between layers. The slab's free faces can set its gap. The melt's height is fixed by an assumed volume for each oxide, which the added thickness mostly repeats.", "note": "This is one small glass. Its step scatters from glass to glass by 0.6 to 1.2 V, depending on the layer, so only the mean of many is a prediction. A state's shares are as our DFT code divides it among the atoms, and another division would give other shares.", "caution": "Some of these results are doubtful; see the notes after them.", "zero_of_the_shifts": "The blank only adds HfO₂ to HfO₂, which should shift nothing, yet its vacuum step lies 0.26 ± 0.05 V from that of the stack with no layer, for an unknown cause. So the zero of these shifts is unsure by about that much, and those from the blank were mostly more negative than the measured ones.", "threshold_shift_of_all_cells_V": {"mean": -0.366, "standard_error": 0.074, "cells": 124, "mean_from_the_stack_with_no_layer": -0.095}, "r2SCAN": {"vacuum_step_hafnia_less_silica_eV": -1.583, "slab_gap_eV": 3.368, "highest_filled_state_shares": {"O": 0.94, "Si": 0.0, "Hf": 0.03, "Pm": 0.03, "Mo": 0.01}, "lowest_empty_state_shares": {"O": 0.38, "Si": 0.0, "Hf": 0.02, "Pm": 0.03, "Mo": 0.57}, "threshold_shift_V": 0.835, "largest_force_left_eV_per_angstrom": 0.207, "dopants": {"Mo": {"effective_coordination_number": 3.92, "oxygen_bond_angstrom": 1.774, "share_of_its_oxygens_on_Si": 0.0, "share_of_its_oxygens_on_Hf": 0.31}, "Pm": {"effective_coordination_number": 5.64, "oxygen_bond_angstrom": 2.355, "share_of_its_oxygens_on_Si": 0.1, "share_of_its_oxygens_on_Hf": 0.52}}, "Si_O_Si_bridges": 47, "oxygens_on_one_Si": 2, "O_O_bonds": 0}, "structure_from_the_learned_potentials": {"cell_angstrom": [10.5, 10.5, 30.0], "elements": "O Si Si O Si Si O O O O O O O O Si Si O Si O O Si O Si O O O O O O O O O Si Si Si Si O Si O O O O O O O O O Si Si Si O O Si O Si Si Si O O Si O Si O O O O O O O O Si O O O O Hf O Hf Hf O O Hf O O Hf O O O O O O O O O Hf O O O O Hf Hf O Hf Hf Hf O O Hf O Hf O O Hf Hf Hf O Hf O Hf Hf O Hf O O O O O O O O O O O O Hf O O Hf O O Hf Hf O O O Pm Pm O O O Pm Mo O O O O O Mo O O O O O O O Mo O Mo Pm O", "tags": "00111101010010011110101010000111100000111001111110000100010111100000100121211221211121122222111212121221122221222221121211111112212111122221121211111111111111111111111111", "positions_angstrom": [[3.792, 8.636, 7.671], [7.759, 6.128, 5.938], [9.228, 1.077, 9.341], [6.877, 1.186, 12.464], [10.452, 8.746, 8.903], [1.922, 9.625, 11.077], [2.529, 9.743, 5.742], [4.04, 5.278, 9.857], [0.84, 8.974, 7.545], [9.665, 7.338, 9.0], [9.82, 1.981, 8.073], [0.315, 0.647, 6.053], [0.936, 8.74, 10.184], [5.934, 2.507, 5.647], [5.158, 8.145, 8.412], [5.424, 0.592, 12.95], [8.092, 3.443, 11.839], [3.167, 1.18, 9.106], [7.994, 9.102, 13.81], [5.305, 6.587, 8.03], [0.381, 1.49, 11.995], [7.894, 6.068, 7.549], [4.682, 5.33, 11.343], [7.062, 10.428, 5.602], [6.318, 3.221, 9.751], [6.581, 5.103, 5.49], [7.075, 1.338, 7.8], [5.059, 8.904, 5.364], [7.426, 7.683, 5.529], [5.002, 8.372, 9.999], [2.912, 8.638, 11.914], [5.465, 0.56, 14.553], [7.367, 4.186, 10.61], [0.003, 4.905, 6.077], [1.467, 10.311, 6.826], [2.9, 5.617, 5.871], [6.392, 8.9, 7.669], [5.436, 4.038, 5.955], [3.87, 4.116, 12.083], [4.53, 6.8, 12.045], [7.688, 1.187, 9.961], [0.161, 3.307, 5.923], [8.515, 2.015, 5.751], [6.298, 5.212, 11.26], [1.096, 0.022, 12.139], [10.281, 1.554, 10.491], [3.04, 2.484, 10.085], [8.042, 2.239, 12.928], [6.29, 1.736, 9.102], [7.073, 1.446, 6.181], [10.377, 5.223, 7.676], [4.625, 1.343, 8.379], [3.629, 8.592, 6.035], [8.531, 4.935, 9.733], [6.535, 8.962, 6.03], [9.963, 1.967, 6.453], [4.356, 5.309, 8.294], [1.628, 2.531, 12.245], [9.2, 5.596, 5.356], [3.185, 2.658, 11.721], [2.955, 10.44, 10.135], [4.514, 8.373, 11.554], [9.433, 9.998, 9.003], [1.372, 5.433, 5.403], [4.016, 4.548, 5.284], [2.956, 5.472, 7.496], [5.168, 4.098, 7.57], [2.117, 0.875, 7.9], [9.588, 1.622, 12.975], [3.246, 7.139, 5.463], [9.157, 5.873, 8.528], [7.664, 2.6, 14.455], [4.255, 7.407, 24.716], [5.669, 1.585, 19.793], [0.757, 10.221, 24.671], [6.148, 10.376, 20.616], [1.214, 1.482, 17.553], [0.757, 3.602, 23.181], [4.257, 8.853, 23.194], [0.814, 3.812, 21.033], [6.009, 5.016, 22.7], [2.501, 5.321, 20.577], [4.197, 6.53, 20.817], [2.806, 6.441, 18.656], [4.256, 3.601, 23.184], [6.056, 9.117, 19.107], [0.744, 9.078, 21.081], [6.009, 10.266, 22.71], [0.756, 4.967, 24.656], [7.754, 10.221, 24.671], [7.759, 4.968, 24.656], [2.507, 5.015, 22.7], [7.767, 6.351, 20.889], [4.186, 3.859, 17.146], [2.342, 10.353, 20.586], [7.754, 2.163, 24.712], [9.178, 6.376, 18.799], [7.754, 7.408, 24.715], [2.825, 1.639, 19.9], [6.006, 6.263, 24.286], [7.703, 7.678, 19.376], [4.254, 2.161, 24.714], [0.757, 8.855, 23.197], [0.899, 2.659, 19.239], [7.588, 2.582, 19.288], [2.507, 2.487, 22.899], [9.507, 7.74, 22.905], [7.756, 8.854, 23.195], [9.505, 10.267, 22.715], [5.974, 5.245, 20.564], [6.006, 7.74, 22.904], [2.506, 10.268, 22.712], [9.506, 6.262, 24.286], [9.505, 1.02, 24.296], [2.506, 6.263, 24.286], [10.393, 4.613, 14.446], [9.49, 5.158, 20.48], [0.756, 2.163, 24.711], [9.515, 10.147, 20.612], [6.006, 1.016, 24.293], [0.838, 4.261, 17.044], [2.676, 5.166, 17.054], [0.45, 0.969, 20.224], [4.294, 3.919, 20.913], [9.219, 9.091, 18.954], [5.995, 6.616, 19.002], [7.671, 3.845, 21.022], [9.505, 2.488, 22.901], [4.26, 10.219, 24.668], [2.466, 3.975, 19.019], [4.257, 4.967, 24.657], [6.108, 3.958, 18.917], [0.736, 6.286, 20.431], [2.607, 9.146, 19.045], [4.302, 7.922, 19.283], [9.507, 5.015, 22.699], [6.004, 2.488, 22.9], [7.755, 3.602, 23.182], [2.507, 7.741, 22.904], [4.264, 9.398, 21.001], [4.259, 2.801, 18.971], [2.506, 1.018, 24.294], [7.737, 8.998, 21.092], [0.756, 7.407, 24.715], [5.297, 9.604, 12.234], [0.655, 7.798, 18.488], [2.377, 7.82, 14.539], [0.215, 8.061, 13.565], [2.613, 1.944, 15.144], [7.366, 1.949, 17.396], [6.389, 3.756, 16.133], [9.315, 8.314, 14.623], [8.0, 0.971, 20.422], [3.255, 5.996, 15.408], [4.199, 1.521, 12.317], [4.318, 7.932, 17.189], [4.058, 1.212, 17.488], [5.537, 7.647, 15.925], [9.497, 3.445, 19.192], [0.798, 6.738, 16.367], [4.793, 8.225, 14.462], [6.914, 8.649, 16.415], [8.868, 6.72, 15.315], [2.329, 9.733, 15.967], [6.146, 6.009, 15.738], [2.582, 0.92, 16.497], [8.6, 4.484, 16.623], [10.073, 5.199, 15.995], [7.486, 0.374, 15.662], [9.672, 9.485, 15.892]]}, "structure_after_r2SCAN": {"cell_angstrom": [10.5, 10.5, 30.0], "elements": "O Si Si O Si Si O O O O O O O O Si Si O Si O O Si O Si O O O O O O O O O Si Si Si Si O Si O O O O O O O O O Si Si Si O O Si O Si Si Si O O Si O Si O O O O O O O O Si O O O O Hf O Hf Hf O O Hf O O Hf O O O O O O O O O Hf O O O O Hf Hf O Hf Hf Hf O O Hf O Hf O O Hf Hf Hf O Hf O Hf Hf O Hf O O O O O O O O O O O O Hf O O Hf O O Hf Hf O O O Pm Pm O O O Pm Mo O O O O O Mo O O O O O O O Mo O Mo Pm O", "tags": "00111101010010011110101010000111100000111001111110000100010111100000100121211221211121122222111212121221122221222221121211111112212111122221121211111111111111111111111111", "positions_angstrom": [[3.792, 8.636, 7.671], [7.759, 6.128, 5.938], [9.23, 1.084, 9.352], [6.973, 1.07, 12.522], [10.47, 8.74, 8.916], [1.936, 9.594, 11.088], [2.529, 9.743, 5.742], [4.04, 5.251, 9.853], [0.84, 8.974, 7.545], [9.661, 7.343, 8.989], [9.82, 1.981, 8.073], [0.315, 0.647, 6.053], [0.975, 8.688, 10.18], [5.934, 2.507, 5.647], [5.158, 8.145, 8.412], [5.454, 0.529, 12.913], [8.083, 3.41, 11.782], [3.169, 1.162, 9.108], [8.241, 8.659, 13.752], [5.305, 6.587, 8.03], [0.399, 1.481, 11.982], [7.894, 6.068, 7.549], [4.679, 5.297, 11.336], [7.062, 10.428, 5.602], [6.307, 3.226, 9.732], [6.581, 5.103, 5.49], [7.075, 1.338, 7.8], [5.059, 8.904, 5.364], [7.426, 7.683, 5.529], [4.993, 8.329, 9.993], [2.937, 8.634, 11.942], [5.461, 0.419, 14.501], [7.356, 4.191, 10.583], [0.003, 4.905, 6.077], [1.467, 10.311, 6.826], [2.9, 5.617, 5.871], [6.392, 8.9, 7.669], [5.436, 4.038, 5.955], [3.888, 4.081, 12.078], [4.478, 6.762, 12.034], [7.678, 1.187, 9.958], [0.161, 3.307, 5.923], [8.515, 2.015, 5.751], [6.297, 5.211, 11.257], [1.065, -0.003, 12.098], [10.276, 1.596, 10.49], [3.04, 2.464, 10.081], [8.069, 2.235, 12.882], [6.281, 1.736, 9.094], [7.073, 1.446, 6.181], [10.377, 5.223, 7.676], [4.625, 1.343, 8.379], [3.629, 8.592, 6.035], [8.528, 4.94, 9.727], [6.535, 8.962, 6.03], [9.963, 1.967, 6.453], [4.356, 5.309, 8.294], [1.667, 2.489, 12.248], [9.2, 5.596, 5.356], [3.216, 2.622, 11.715], [2.959, 10.419, 10.136], [4.519, 8.344, 11.547], [9.466, 10.004, 9.04], [1.372, 5.433, 5.403], [4.016, 4.548, 5.284], [2.956, 5.472, 7.496], [5.168, 4.098, 7.57], [2.117, 0.875, 7.9], [9.61, 1.632, 12.973], [3.246, 7.139, 5.463], [9.157, 5.873, 8.528], [7.654, 2.635, 14.383], [4.724, 6.955, 24.512], [6.128, 1.161, 19.57], [1.226, 9.769, 24.467], [6.627, 9.95, 20.395], [1.654, 1.073, 17.339], [1.226, 3.149, 22.977], [4.726, 8.401, 22.99], [1.273, 3.335, 20.84], [6.478, 4.564, 22.496], [3.011, 4.839, 20.38], [4.717, 6.088, 20.659], [3.287, 6.009, 18.584], [4.725, 3.148, 22.979], [6.554, 8.665, 18.926], [1.226, 8.618, 20.866], [6.478, 9.814, 22.506], [1.225, 4.514, 24.452], [8.223, 9.768, 24.467], [8.228, 4.515, 24.452], [2.976, 4.563, 22.496], [8.255, 5.9, 20.69], [4.651, 3.584, 17.003], [2.823, 9.928, 20.382], [8.223, 1.711, 24.508], [9.738, 5.897, 18.653], [8.223, 6.955, 24.511], [3.292, 1.216, 19.696], [6.474, 5.81, 24.082], [8.224, 7.219, 19.184], [4.723, 1.709, 24.51], [1.226, 8.402, 22.992], [1.361, 2.182, 19.041], [8.027, 2.158, 19.04], [2.976, 2.034, 22.695], [9.976, 7.288, 22.701], [8.225, 8.402, 22.991], [9.974, 9.814, 22.511], [6.45, 4.82, 20.375], [6.474, 7.288, 22.699], [2.975, 9.815, 22.508], [9.975, 5.809, 24.082], [9.974, 0.567, 24.091], [2.975, 5.81, 24.082], [10.66, 4.931, 14.357], [9.976, 4.658, 20.298], [1.225, 1.711, 24.507], [9.984, 9.705, 20.407], [6.475, 0.563, 24.089], [1.22, 3.983, 16.748], [3.074, 4.856, 16.848], [0.938, 0.506, 20.044], [4.744, 3.478, 20.706], [9.761, 8.597, 18.786], [6.499, 6.177, 18.792], [8.142, 3.382, 20.816], [9.974, 2.035, 22.697], [4.729, 9.767, 24.464], [2.874, 3.536, 18.782], [4.726, 4.514, 24.453], [6.567, 3.57, 18.732], [1.225, 5.807, 20.353], [3.088, 8.717, 18.858], [4.789, 7.482, 19.118], [9.976, 4.563, 22.495], [6.473, 2.035, 22.696], [8.224, 3.15, 22.978], [2.976, 7.289, 22.7], [4.744, 8.958, 20.8], [4.706, 2.382, 18.723], [2.975, 0.565, 24.09], [8.218, 8.554, 20.891], [1.225, 6.955, 24.511], [5.351, 9.57, 12.16], [1.202, 7.318, 18.598], [2.705, 7.412, 14.486], [0.57, 8.028, 13.78], [2.894, 1.716, 14.933], [7.676, 1.738, 17.124], [6.789, 3.801, 16.152], [9.631, 8.356, 14.747], [8.474, 0.499, 20.091], [3.695, 5.562, 15.173], [4.288, 1.501, 12.246], [4.757, 7.457, 17.023], [4.458, 0.896, 17.241], [5.926, 7.513, 15.688], [9.96, 2.98, 18.981], [1.494, 6.481, 16.455], [4.989, 8.047, 14.319], [7.118, 8.712, 16.192], [9.488, 6.945, 15.916], [2.737, 9.428, 15.65], [6.739, 5.975, 15.402], [2.998, 0.602, 16.203], [8.982, 4.367, 16.507], [10.466, 5.159, 16.013], [7.593, 0.359, 15.36], [9.782, 9.874, 15.627]]}, "notes_on_the_results": {"known_limit": "Where our DFT code holds a lanthanide's 4f shell in the core, it uses pslibrary's PAW files with an added f projector. That projector was set by agreement with VASP, so a repeat in VASP isn't wholly independent. "}, "run_times": ["melt and quench of 2 cells with the learned potential PET-MAD, 64 runs (170 atoms): 2,472 to 7,018 s each on 4 vCPUs (AMD EPYC, Intel Xeon).", "r²SCAN relaxation in our DFT code, 126 runs (170 atoms): 130 to 1,284 s each on 16 vCPUs (AMD EPYC, Intel Xeon).", "HSE06 single point in our DFT code, 4 runs (170 atoms): 498 to 1,972 s each on 16 vCPUs (AMD EPYC, Intel Xeon)."]}